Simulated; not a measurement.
{"formula": "LaTaO4", "space_group": "P2_1/c", "property": "orbital make-up of the electronic states", "method": {"name": "r²SCAN, with Löwdin's projections of the states", "program": "our DFT code", "known_error": "In our tests on 61 crystals, our DFT code and VASP agreed within 0.05 eV on a centre and 1 point on a share nine times in ten, but another choice of orbitals often changes a share by 10 to 60% of itself, and typically moves a centre by 0.1 eV, or by 0.3 for an early metal's d and 0.7 for a metal's p."}, "notes": ["Our DFT code projects the states on free atoms' orbitals, made orthogonal by Löwdin's method, and our own script averages over energy, so counts and shares are approximate.", "A shell's centre is the mean energy of the middle 80% of its filled states, over all its element's atoms, and its marks are the means around their 10% and 90% points. Its count includes its share of the bonds, so a formally empty shell has one too.", "What a shell has below the lowest energy that is counted, as in the 2s bands of N, O and F, is left out, so its count can be short.", "Energies are from the valence-band top, and states are counted down to −12 eV. A shell may have gaps between its marks, so its centre is a mean and needn't be a level. Weight in a distant band can pull a mark far out, and the centre too.", "The shares of the highest filled and the lowest empty state are means over any states that are degenerate with them. Those within 0.3 eV can differ, since a flatter band nearby can outweigh that state.", "The rest of the states lies in shells that aren't named, such as most elements' outer s, or in no orbital, as between the atoms. Most metals' empty p shells aren't projected on, so their neighbours' counts and shares take in part of that weight.", "The d shell of La is wide enough to take in part of the neighbours' states, so its weight in the filled states can be too high.", "The f shell of La is empty in the free atom, so its count is mixed in from other states, and its weight in the filled states depends much on the projection.", "These states are calculated without spin–orbit coupling, which would split Ta 5d.", "The remaining notes are on the crystal's structure and ground state.", "A crystal with this formula and space group has been made, but this one began from another, predicted structure, and needn't have the same arrangement of atoms.", "In a wide-gap oxide of Ti, V, Nb, Ta, Mo or W, the gap in r²SCAN is typically 0 to 15% below the measured edge of absorption, by our tests."], "caution": "The crystal's structure or ground state is in some doubt; see the notes after the results.", "structure": {"cell": {"a": 5.831, "b": 5.217, "c": 5.747, "beta": 104.73}, "sites": [["La", "2a", 0, 0, 0], ["Ta", "2d", 0.5, 0, 0.5], ["O", "4e", 0.1806, 0.1347, 0.3989], ["O", "4e", 0.3918, 0.7428, 0.7184]], "relaxed_in": "r²SCAN", "starting_structure": "a calculated one from the Alexandria database"}, "values": {"filled_shells": {"La 5d": {"electrons_per_atom": 1.0, "centre_eV": -2.57, "lower_mark_eV": -4.1, "upper_mark_eV": -0.9}, "La 4f": {"electrons_per_atom": 0.2, "centre_eV": -1.34, "lower_mark_eV": -3.3, "upper_mark_eV": -0.5}, "Ta 5d": {"electrons_per_atom": 2.3, "centre_eV": -3.41, "lower_mark_eV": -4.6, "upper_mark_eV": -1.7}, "O 2p": {"electrons_per_atom": 4.8, "centre_eV": -1.99, "lower_mark_eV": -4.1, "upper_mark_eV": -0.5}}, "shares_within_0.3_eV_of_the_valence_band_top_percent": {"O 2p": 96, "La 5d": 1, "La 4f": 1, "the rest": 1}, "shares_within_0.3_eV_of_the_conduction_band_bottom_percent": {"Ta 5d": 90, "O 2p": 6, "La 5d": 2, "La 4f": 1, "the rest": 1}, "shares_of_the_highest_filled_state_percent": {"O 2p": 97, "La 4f": 2, "the rest": 1}, "shares_of_the_lowest_empty_state_percent": {"Ta 5d": 93, "O 2p": 3, "La 5d": 3, "the rest": 1}}, "ground_state": {"method": "r²SCAN", "program": "our DFT code", "energy_above_hull_meV_per_atom": 110, "magnetic_order": "none"}, "notes_on_the_results": {"notes": ["The remaining notes are on the crystal's structure and ground state.", "The crystal lies 110 meV per atom above another structure of this formula, a measured one (COD 1528966) in space group P2_1/c too but with its atoms arranged differently."]}, "run_times": {"this_property": ["Our DFT code, r²SCAN single point with density of states (12 atoms, 5×5×5 k-mesh, 1,100-point k-mesh for the density of states): 17 s on 16 vCPUs (AMD EPYC)."]}}